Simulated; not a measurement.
{"property": "adsorption energy", "adsorbate": "ClF3", "adsorbate_name": "chlorine trifluoride", "adsorbate_formula": "ClF3", "surface": "W(110), with half a layer of O in threefold hollows (2×1)", "series": ["Adsorption of fluorinating gases on W(110), with half a layer of O in threefold hollows (2×1), changing the gas", "Adsorption of the compounds MF3 on W(110), with half a layer of O in threefold hollows (2×1), changing the central atom M", "Adsorption of ClF3 on metals with adsorbed O, changing the metal, with its usual cover of O"], "definition": "The energy of the slab with one adsorbate, less those of the relaxed clean slab and the free adsorbate, so that a negative one means binding. It has no zero-point, thermal or spin–orbit term.", "method": "Plane-wave PAW DFT, with a dipole correction and Gaussian smearing of 0.2 eV, extrapolated to none. r²SCAN+rVV10 relaxed the slabs at a cutoff of 570 eV with a Γ-centred 3×3 mesh. rev-vdW-DF2 and vdW-DF2 each relaxed the lowest structure and its references again, with no search of its own (so a looser form may be lower in it) and with the slab scaled to its own lattice, at 510 eV (570 for vdW-DF2). The free adsorbate is in a box, at Γ with 0.01 eV of smearing. The DFT code's cutoffs are the middle of a smooth edge, and its single points have its search for lower electronic states. The slab's runs have no spin.", "slab": "The slab was cut from the bulk crystal, with 4 atomic layers. The lowest 2 are held at the bulk's places. Its cell has 64 W and 8 O, and one adsorbate on one side, which is 0.88 per nm².", "search": "The learned potential PET-MAD with D3 and another learned potential proposed poses from 208 starts and 48 further moves. DFT took a few steps in 12 trials, and went on to relax 8. The search was for the whole molecule, and didn't look for its reactions, whose products may lie much lower. Starts were put in contact, so a barrier may lie between the gas and a structure here.", "known_errors": "This sort of face wasn't checked against measurements. On others r²SCAN+rVV10 mostly bound small adsorbates too strongly, with mean errors of 23% for atoms, radicals and CO on bare metals, 31% for other molecules there and 41% on bare conducting compounds. Against the RPA on its own structures, on Cu, Ru, Mo and TiN, r²SCAN+rVV10 bound molecules more strongly by 0.42 eV on average (44%, in 38 cases), and atoms and radicals by 0.45 eV (12%, in 17). rev-vdW-DF2 did so by 21% and 13%. In 70 random cases, two searches that were at least as thorough as this one differed by over 0.05 eV in five (by up to 1.2 eV, or about 50%), and in a sixth only one of them found a minimum with the molecule whole. So a lower structure is missed in a few per cent or more. In 25 cases, 1.3 to 2 times the area moved the energy by 0.02 eV on average (1%), and 0.19 at most. On ten metallic faces two more held layers moved CO's and O's energies by 0.06 eV on average (2%), and by 0.13 at most.", "outcome": "No start stayed whole when DFT relaxed it, even one that began with no bond to the surface, so there is no value for the whole adsorbate. The rest is for the lowest product of those starts or of the same at other sites, which needn't be the lowest that there is.", "energy_of_that_product_eV": {"r²SCAN+rVV10": -12.23, "rev-vdW-DF2": -11.1, "vdW-DF2": -10.94}, "agreement": "The 3 functionals agree on the sign. They span 1.29 eV, or 11% of r²SCAN+rVV10's value.", "in_r²SCAN+rVV10": {"geometry": {"about": "A bond here is a distance within 0.4 Å of the sum of two covalent radii, or 0.3 Å with H.", "binding": "It is split into Cl (bonded to the surface's W) and 3 × F (bonded to the surface's W). Within the adsorbate 3 Cl–F bonds opened.", "bonds_to_the_surface": {"adsorbate Cl (which had bonds to 3 F) to surface W (which had 1 O among its neighbours)": {"ang": [2.47, 2.71], "bond_index_ICOBI": [0.37, 0.21]}, "adsorbate F (which had bonds to 1 Cl) to surface W (which had 1 O among its neighbours)": {"ang": [2.06, 2.08, 2.13, 2.14], "bond_index_ICOBI": [0.35, 0.33, 0.29, 0.27]}, "adsorbate Cl (which had bonds to 3 F) to surface W (which had 2 O among its neighbours)": {"ang": [2.57], "bond_index_ICOBI": [0.3]}, "adsorbate F (which had bonds to 1 Cl) to surface W (which had 2 O among its neighbours)": {"ang": [2.17, 2.2], "bond_index_ICOBI": [0.24, 0.23]}}, "height_of_its_lowest_F_over_the_outermost_O_ang": 0.36, "largest_move_in_the_slab_but_for_H_ang": {"O": 0.12}, "shortest_distance_to_its_periodic_images_ang": 4.93}, "rVV10's_term_within_the_whole_eV": -0.49, "bader_charges_e": {"net_on_the_adsorbate's_atoms": -2.62, "at_its_closest_bonds_before_and_after": {"adsorbate F (which had bonds to 1 Cl)": [-0.37, -0.7], "surface W (which had 2 O among its neighbours)": [0.64, 0.79], "adsorbate Cl (which had bonds to 3 F)": [1.31, -0.51], "surface W (which had 1 O among its neighbours)": [0.38, 0.63]}}, "dipole_of_the_free_adsorbate_debye": 0.57, "work_function_clean_and_covered_eV": [5.13, 5.5], "d_band_centre_of_the_clean_site_from_the_fermi_level_eV": {"W": -0.18}, "other_relaxed_structures": [{"binding": "It is split into Cl (bonded to the surface's W) and 3 × F (bonded to the surface's W). Within the adsorbate 3 Cl–F bonds opened.", "energy_from_the_same_zero_eV": -12.13}], "structure": {"about": "In Å, from the slab's nearest atom, with z along the outward normal.", "cell_ang": [[10.951, 0.0, 0.0], [-3.65, 10.325, 0.0], [0.0, 0.0, 29.0]], "adsorbate": ["Cl -6.72 0.80 2.01", "F -7.40 3.77 1.50", "F -1.25 0.37 1.61", "F -5.80 -2.07 1.57"], "nearest_atoms_of_the_slab": ["W 0.00 0.00 0.00", "W -4.56 -2.60 -0.01", "W -6.39 2.61 0.02", "W -7.36 5.28 -0.02", "W -2.65 -0.02 -0.01", "W -7.25 -2.60 0.01", "W -5.44 0.13 0.00", "O -4.89 3.51 1.15", "W -8.15 0.01 0.03", "W -9.10 2.56 -0.04", "O 1.38 0.94 1.15", "O -3.13 -1.71 1.14", "O -3.95 0.94 1.16", "O -5.84 6.09 1.14", "O -8.64 -1.69 1.17", "W -0.94 2.74 -0.08", "O -7.72 -4.28 1.14", "O -10.44 3.50 1.12", "W -9.99 5.15 -0.04", "W -1.74 -2.62 -0.04", "W -4.46 5.14 -0.02", "W -3.55 2.58 -0.03", "W -8.13 3.88 -2.24"]}}, "as_the_other_functionals_relaxed_it": {"rev-vdW-DF2": {"lattice_longer_by_percent": 0.3, "bond_from_its_Cl_to_W_ang": 2.48}, "vdW-DF2": {"lattice_longer_by_percent": 2.7, "bond_from_its_Cl_to_W_ang": 2.55}}, "orbital_levels_from_the_vacuum_eV": {"about": "An empty level within 1.2 eV of the vacuum is left out.", "r²SCAN+rVV10": {"free_adsorbate": {"highest_filled": -8.42, "lowest_empty": -4.98}}}, "runs_below": "They are those on the slab with its adsorbate, and any that ran out of memory. The references' had like inputs, and are left out with their warnings. The first steps were stopped after six on purpose, which the DFT code can call a failure.", "run_times": ["relaxations with a learned potential, and not DFT (76 atoms): 19 s on one shared H100.", "search for poses with the learned potential PET-MAD-S 1.6.0 and D3 (76 atoms): 785 s on 16 vCPUs (AMD EPYC).", "r²SCAN+rVV10 first steps from several poses in the DFT code, 4 runs (76 atoms): 584 to 3,205 s each on 8 vCPUs (AMD EPYC, Intel Xeon).", "r²SCAN+rVV10 relaxation, 11 runs (76 atoms): 125 to 6,144 s each on 8 vCPUs (AMD EPYC, Intel Xeon).", "r²SCAN+rVV10 single point, 2 runs (76 atoms): 252 to 739 s each on 16 vCPUs (AMD EPYC, Intel Xeon).", "run in the DFT code that needed more memory: 581 s on 8 vCPUs (Intel Xeon).", "rev-vdW-DF2 relaxation (76 atoms): 406 s on 8 vCPUs (Intel Xeon).", "rev-vdW-DF2 single point (76 atoms): 121 s on 16 vCPUs (Intel Xeon).", "vdW-DF2 relaxation (76 atoms): 446 s on 8 vCPUs (AMD EPYC).", "vdW-DF2 single point (76 atoms): 66 s on 16 vCPUs (AMD EPYC)."]}